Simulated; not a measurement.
{"formula": "Ti3AgN", "space_group": "Pm-3m", "property": "magnetic moments under pressure", "method": {"name": "r²SCAN, from cells of slightly less and more volume with the shape and atoms relaxed, at 0 K", "program": "dft", "known_error": "In our tests of r²SCAN on three strongly magnetic metals, the net moment's fall with pressure was within 12% of the measured one in two of them, but three times too small in YFe₂, and in 29 crystals whose d ln m/d ln V was 1 or more, another meta-GGA found no magnetic order in half, and typically differed by a factor of two in the rest."}, "caution": "The crystal's structure or ground state is in some doubt; see the notes after the results.", "values": {"log_moment_slope_with_log_volume": 3.89, "hydrostatic_bulk_modulus_GPa": 173}, "structure": {"cell": {"a": 4.134}, "sites": [["Ti", "3c", 0, 0.5, 0.5], ["Ag", "1a", 0, 0, 0], ["N", "1b", 0.5, 0.5, 0.5]], "relaxed_in": "r²SCAN", "starting_structure": "a calculated one, made by putting other elements into a structure from the Materials Project or the Crystallography Open Database and relaxing it with the learned potential PET-OMat"}, "ground_state": {"method": "r²SCAN", "program": "dft", "energy_above_hull_meV_per_atom": 30, "magnetic_order": "antiferromagnetic"}, "notes_on_the_results": {"notes": ["With 2% less and more volume (steps of 0.02 in ln V), and the shape and atoms relaxed, in the same magnetic order, the pressure changes by +3.63 and −3.31 GPa, which is a bulk modulus of 173 GPa.", "The integral of the spin density's size, which is 0.23 μB per atom, changes by −7.51% when squeezed and by +8.04% when stretched, so d ln m/d ln V is 3.89.", "The remaining notes are on the crystal's structure and ground state.", "Only some starts reach its moments, and DFT often gives such a metal moments that the real one lacks, so this one's may not be real."]}, "run_times": {"this_property": ["r²SCAN relaxation in a fixed cell, 5 runs (10 atoms, 9×9×9 k-mesh, spin-polarised, 1 step): 8 to 12 s each on 16 vCPUs (AMD EPYC), summing to 50 s."]}}